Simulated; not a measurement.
{"formula": "AgMn5Br12", "space_group": "C2/m", "property": "refractive index and optical absorption", "method": {"name": "r²SCAN+U+rVV10 by independent particles, moved to HSE06's gap, without excitons, local fields, phonons or spin–orbit coupling", "program": "dft", "known_error": "We have no test on magnets, and in our tests on 54 other crystals with direct gaps over 1.2 eV, it missed the refractive index measured below the gap by 3% on average."}, "notes": ["HSE06 can hold up moments and open a false gap in a compound that is really a metal, as many with one d electron or a mixed valence are.", "The onsets share the error of HSE06's gap. We have no test on such magnets, and in our tests on 44 magnetic insulators of 3d metals HSE06 missed the measured gap by 0.7 eV on average.", "The remaining notes are on the crystal's structure and ground state.", "In our tests on five chlorides and bromides, the gap in r²SCAN with a U was up to 1.5 eV too narrow.", "r²SCAN+U+rVV10 can choose the wrong magnetic order, or give one to a crystal that really has none."], "caution": "Some of these results are doubtful; see the notes after them.", "values": {"refractive_index_at_long_wavelengths": 2.51, "electronic_permittivity": 6.29, "refractive_index_at_589_nm": 1.82, "refractive_index_at_589_nm_by_polarisation": {"at 24° from a": 1.67, "along b": 1.83, "at 33° from c": 1.95}, "birefringence_at_long_wavelengths": 0.735, "birefringence_at_589_nm": 0.282, "abbe_number": null, "onset_of_direct_absorption_at_1_per_μm_eV": 0.81, "onset_above_band_gap_eV": 0.06, "onset_of_direct_absorption_at_10_per_μm_eV": 0.92, "direct_absorption_at_589_nm_per_μm": 4.4, "efficiency_of_an_ideal_solar_cell_0.5_μm_thick_by_direct_absorption_percent": 22.7}, "structure": {"cell": {"a": 6.637, "b": 11.681, "c": 12.641, "beta": 81.07}, "sites": [["Ag", "2a", 0, 0, 0], ["Mn", "2d", 0, 0.5, 0.5], ["Mn", "4g", 0, 0.3277, 0], ["Mn", "4h", 0, 0.167, 0.5], ["Br", "4i", 0.1302, 0, 0.6213], ["Br", "4i", 0.2912, 0, 0.118], ["Br", "8j", 0.1304, 0.3336, 0.6214], ["Br", "8j", 0.2171, 0.1726, 0.8745]], "relaxed_in": "r²SCAN+U+rVV10 (U = 1.7 eV on Mn)", "starting_structure": "a calculated one from the Alexandria database"}, "ground_state": {"method": "r²SCAN+U+rVV10", "program": "dft", "energy_above_hull_meV_per_atom": 11, "magnetic_order": "antiferromagnetic"}, "notes_on_the_results": {"notes": ["Every transition is moved up by 0.56 eV, which makes the least direct gap 0.79 eV, as in HSE06. The band gap in HSE06 is 0.75 eV, and without phonons nothing is absorbed between the two. The calculated cell, of 36 atoms, is nearly 6 copies of a smaller one, whose bands it folds together, so the least direct gap here may be an indirect gap of that smaller cell.", "The transition across r²SCAN+U+rVV10's least direct gap is forbidden or nearly so: its Kane energy 2|p|²/m is under 0.01 eV. No transition at that point up to 3.0 eV higher has a mean Kane energy of 1 eV.", "The polarisations' onsets lie close together: their spread, from where one reaches 1 per μm to where all do, is 0.04 eV.", "Up to 8 eV, the mean ε₂, smoothed by 0.1 eV, has peaks of 8.1 at 1.0 eV and 1.4 at 1.9 eV.", "Light of 589 nm lies above the direct gap, so the index there is the real part of a complex one, which we haven't tested and which can change fast with the wavelength. The mean index rises by 0.0093 from 656 to 486 nm, for an Abbe number of 88.4, which doesn't count, since the crystal absorbs at or near those wavelengths.", "Sunlight (AM1.5G) offers 57.8 mA/cm² above the band gap of 0.75 eV, of which a film 500 nm thick on a mirror, with no reflection at its front, absorbs 52.9. With only the radiative loss of a perfect absorber with that gap, a film's efficiency would be 22.7%. That is as uncertain as the absorption near the edge.", "The shift exceeds the gap that it corrects, so the strength of the absorption near the edge is uncertain. Where that absorption is strong, the index is uncertain too, even at long wavelengths. In a magnet one shift for all transitions is crude, and those within an ion's own shell, which colour many such crystals, are missing. Local fields would lower the index and the absorption most for light polarised perpendicular to its layers. In our tests on four layered semiconductors, that index less the one within the layers was 0.2 to 0.6 too high, so a large birefringence may be half the real one, and a small one many times too small or of the wrong sign.", "The remaining notes are on the crystal's structure and ground state.", "The crystal's relaxation moved far from the starting structure."]}, "run_times": {"this_property": ["HSE06 single point with band energies, 4 runs (36 atoms, 6 k-points, spin-polarised): from 2.7 min (bands at 10 k-points) to 4.5 min (bands at 11 k-points) on 32 vCPUs (Intel Xeon), summing to 14 min.", "PBEsol+U single point, 2 runs (36 atoms, 4 k-points, spin-polarised): 24 to 26 s each on 4 vCPUs (Intel Xeon).", "PBEsol+U search for the lowest filling of the orbitals (36 atoms, 4 k-points, spin-polarised, light settings): 90 s on 4 vCPUs (Intel Xeon).", "r²SCAN+U+rVV10 single point with independent-particle optics (36 atoms, 120 k-points, 60-point k-mesh for the optics, 401 bands, k·p interpolation between the k-points, spin-polarised): 11 min on 16 vCPUs (Intel Xeon).", "r²SCAN+U+rVV10 single point with independent-particle optics (36 atoms, 120 k-points, 1 k-point for the optics, 96 empty bands, spin-polarised): 3.8 min on 16 vCPUs (Intel Xeon).", "Together these used 11 vCPU-hours."]}}